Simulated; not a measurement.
{"formula": "SnBi2As3", "space_group": "I4/mmm", "property": "plasma frequency and Fermi velocity", "method": {"name": "r²SCAN+rVV10", "program": "The DFT code and BoltzTraP2 26.3.1", "known_error": "In our tests on 28 metals, its plasma frequencies missed the measured ones by 13% in the median and were mostly too high, most of all in the magnets Fe and FeSn, at 1.7 and 2.6 times the measured."}, "notes": ["BoltzTraP2 interpolated the bands from 2208 irreducible k-points. The sums over the Fermi surface are at 300 K, without spin–orbit coupling. The plasma frequency is Drude's, unscreened. All electrons are taken to have one mean free path λ, which isn't calculated. Correlations that make electrons heavier are left out."], "structure": {"cell": {"a": 4.166, "c": 17.678}, "sites": [["Sn", "2a", 0, 0, 0], ["Bi", "4e", 0, 0, 0.3338], ["As", "2b", 0, 0, 0.5], ["As", "4e", 0, 0, 0.1629]], "relaxed_in": "r²SCAN+rVV10", "starting_structure": "a calculated one from the Alexandria database"}, "values": {"plasma_frequency_eV": 5.91, "rms_fermi_velocity_1e5_m_per_s": 9.26, "resistivity_times_mean_free_path_1e-16_ohm_m2": 14.2, "lowest_plasma_frequency_eV": 5.69, "highest_plasma_frequency_eV": 6.34, "resistivity_times_mean_free_path_along_best_axis_1e-16_ohm_m2": 12.0, "resistivity_times_mean_free_path_along_worst_axis_1e-16_ohm_m2": 15.6}, "ground_state": {"method": "r²SCAN+rVV10", "program": "dft", "energy_above_hull_meV_per_atom": 52, "magnetic_order": "none"}, "notes_on_the_results": {"notes": ["The plasma frequency is 5.69 eV in the ab plane and 6.34 along c, with a root mean square of 5.91. On their own k-mesh, these sums have 0.40 states per eV and atom at the Fermi level.", "The resistivity times λ is 15.6 × 10⁻¹⁶ Ω m² in the ab plane and 12.0 along c, with a harmonic mean of 14.2.", "The remaining notes are on the crystal's structure and ground state.", "Spin–orbit coupling takes the ground state's density of states at the Fermi level from 0.39 to 0.52 per eV per atom."]}, "run_times": {"this_property": ["r²SCAN+rVV10 single point with band energies (6 atoms, 400 k-points, bands at 60 k-points): 13 s on 4 vCPUs (AMD EPYC).", "r²SCAN+rVV10 single point with band energies, 8 runs (6 atoms, 400 k-points): from 8 s (bands at 157 k-points) to 29 s (bands at 2,208 k-points) on 16 vCPUs, summing to 1.8 min.", "BoltzTraP2, band interpolation and Boltzmann transport, 5 runs (6 atoms, 5 bands): from 13 s (60 irreducible k-points) to 41 s (2,208 irreducible k-points) on 4 vCPUs (AMD EPYC), summing to 1.7 min.", "Together these used 37 vCPU-minutes."]}}